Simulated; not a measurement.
{"material": "amorphous Sb₄₄Se₅₆", "family": "infrared chalcogenide glasses", "design": {"base": "Se", "second": "Sb", "second_percent": 44, "third": null, "third_percent": 0, "fourth": null, "fourth_percent": 0}, "nominal_atomic_percent": {"Sb": 44.0, "Se": 56.0}, "method": "One cell of this glass, which learned potentials quenched from the melt and DFT then relaxed. One cell's values scatter about the glass's. The melts were cooled under a load, which was chosen to bring six trial glasses near their measured densities. So fast a quench leaves more disorder than a real glass has, and the composition may really crystallise or unmix. VASP then calculated the cells in r²SCAN+rVV10 at one k-point, without spin. A cell counts as relaxed if no force is over 0.15 eV/Å. A learned potential proposes how the ions follow a strain or a field, and directions in which it slides are pinned. That can leave one cell's modulus a fifth too high. The moduli are Voigt's averages, an upper bound. Neighbours are counted within 0.4 Å of the sum of their covalent radii but not across four-membered rings, and their means are over the atoms. The mean bond length averages each kind of bond's median. The formation energy is from the elements' crystals and molecules, whose runs had their own cutoff and k-meshes, with no correction. The electrons' responses are plain r²SCAN's. The spectrum is of independent electrons on a finer mesh, with the empty bands raised by HSE06's shift. Tauc's line is fitted where α is 100,000 to 400,000 per cm. The index is at 1550 nm, from that spectrum alone. The index leaves out the defects' absorption, below the Tauc gap or under 0.25 eV in r²SCAN. A nearly gapless cell's index can be a fifth from the others'.", "check_against_measurements": {"summary": "Against measurements on chalcogenide films and glasses, this method's mean error, and its root-mean-square error in a change, were: density 3% low and 4% (32 cases, and 1 with no value); Young's modulus 14% low and 20% (32 cases); index 7% high and 11% (18 cases); dielectric constant κ 4% high and 24% (8 cases, and 2 with no value); Tauc gap 22% low and 29% (27 cases). Over amorphous materials of all sorts, they were 1% high and 2% for 50 bond lengths, and 1% high and 13% for 53 coordination numbers. Between like materials the Tauc gap did no better than predicting no change. There were too few cases to judge dielectric constant κ. No formation energy or thermal conductivity was compared.", "properties": {"density": {"bar": "met", "least_change_taken_as_resolved": "10%"}, "Young's modulus": {"bar": "missed, with an error in a change of 20%, against a bar of 13% and 44% for predicting no change", "least_change_taken_as_resolved": "22%"}, "refractive index": {"bar": "missed, with an error in a change of 11%, against a bar of 3.5% and 22% for predicting no change", "least_change_taken_as_resolved": "13%"}, "mean bond length": {"bar": "missed, with an error in a change of 2.7% among films, against a bar of 2% and 22% for predicting no change", "least_change_taken_as_resolved": "4%"}, "mean coordination number": {"bar": "missed, with an error in a change of 13% (15% among films), against a bar of 10% and 69% for predicting no change", "least_change_taken_as_resolved": "17%"}}, "failed": {"Tauc gap, between like materials": "an error in a change of 29%, against a bar of 9% and 24% for predicting no change"}}, "atoms_in_the_cell": {"Sb": 44, "Se": 56}, "density_g_per_cm3": 5.245, "youngs_modulus_gpa": 20.819, "mean_coordination": 2.56, "mean_bond_length_angstrom": 2.665, "formation_energy_ev_per_atom": -0.161, "static_dielectric_constant": 24.077, "refractive_index": 3.467, "tauc_gap_ev": 1.11, "bulk_modulus_gpa": 15.742, "shear_modulus_gpa": 8.135, "electronic_dielectric_constant": 10.968, "hse06_gap_between_levels_at_gamma_ev": 1.122, "failures": [], "structure_from_the_learned_potential": {"cubic_cell_side_angstrom": 14.449, "positions_angstrom": {"Sb": [[10.386, 5.256, 3.197], [4.701, 5.808, 9.74], [8.366, 3.843, 8.592], [8.078, 12.156, 9.669], [2.689, 9.225, 5.683], [4.45, 2.852, 2.607], [10.23, 6.075, 13.921], [10.297, 5.326, 10.211], [14.209, 8.368, 10.394], [0.911, 14.361, 9.414], [6.55, 9.9, 6.652], [1.007, 11.133, 2.802], [11.501, 13.632, 8.808], [6.056, 9.222, 2.526], [5.292, 4.874, 6.341], [3.839, 10.775, 13.762], [0.033, 6.776, 6.143], [13.573, 3.483, 7.107], [7.592, 13.961, 13.338], [9.026, 11.142, 3.21], [0.034, 3.563, 10.942], [3.131, 6.565, 14.046], [8.601, 1.676, 11.308], [5.906, 3.867, 13.147], [9.501, 8.772, 10.911], [4.031, 13.737, 7.203], [11.148, 12.924, 13.425], [6.276, 13.112, 1.38], [2.03, 2.987, 7.306], [1.336, 10.862, 10.671], [11.63, 13.671, 3.49], [3.593, 6.626, 3.446], [9.925, 1.594, 5.882], [8.25, 2.554, 1.605], [12.314, 10.746, 5.929], [0.763, 1.359, 3.32], [6.591, 0.836, 5.083], [12.494, 9.011, 14.404], [14.44, 4.313, 1.16], [0.324, 12.199, 13.001], [3.965, 0.417, 12.482], [4.083, 8.491, 10.612], [11.993, 8.939, 3.678], [12.866, 2.165, 14.363]], "Se": [[8.453, 5.585, 1.39], [6.066, 2.6, 10.909], [13.822, 5.732, 8.446], [12.28, 6.067, 1.572], [2.86, 13.249, 14.305], [2.288, 2.796, 9.874], [5.728, 13.075, 11.812], [10.207, 4.063, 6.712], [3.117, 4.221, 4.456], [10.173, 12.275, 5.377], [12.366, 0.836, 5.785], [10.407, 7.533, 8.829], [3.244, 5.989, 7.585], [12.008, 7.045, 5.558], [8.395, 6.42, 11.747], [12.868, 2.285, 9.3], [8.96, 11.776, 12.74], [13.676, 0.217, 1.507], [0.371, 1.631, 12.655], [13.883, 3.57, 3.572], [4.325, 0.496, 3.766], [0.547, 9.113, 7.188], [5.125, 7.821, 12.967], [1.314, 9.927, 13.837], [1.906, 7.001, 11.025], [10.651, 2.682, 2.605], [14.368, 12.008, 8.78], [3.335, 4.272, 12.851], [11.494, 0.02, 11.317], [5.369, 1.491, 7.409], [5.797, 6.919, 4.819], [3.606, 9.668, 1.693], [4.144, 10.012, 7.691], [10.391, 11.223, 8.941], [6.918, 6.172, 8.231], [7.189, 9.687, 10.001], [2.14, 2.245, 1.307], [12.978, 7.245, 12.507], [7.049, 3.242, 4.227], [9.301, 0.54, 8.26], [12.373, 10.844, 12.403], [5.517, 1.555, 14.398], [4.954, 5.887, 1.383], [2.481, 11.658, 4.877], [1.435, 0.381, 6.875], [7.144, 10.704, 0.675], [11.337, 11.455, 1.82], [0.442, 8.722, 3.33], [13.784, 12.514, 4.55], [9.235, 8.754, 4.106], [6.052, 11.114, 4.338], [9.946, 8.606, 0.026], [9.273, 2.988, 13.389], [3.365, 13.42, 9.716], [8.347, 14.318, 2.445], [6.931, 12.399, 7.296]]}}, "structure_relaxed_by_dft": {"cubic_cell_side_angstrom": 14.575, "positions_angstrom": {"Sb": [[10.42, 5.054, 3.151], [5.045, 6.128, 9.756], [8.477, 3.862, 8.862], [7.956, 12.289, 9.647], [2.625, 9.158, 5.826], [4.567, 3.042, 2.455], [10.202, 6.06, 14.005], [10.371, 5.443, 10.359], [14.3, 8.565, 10.644], [1.595, 14.411, 9.855], [6.6, 9.862, 6.641], [0.89, 11.182, 2.995], [11.722, 13.534, 9.034], [6.087, 9.366, 2.451], [5.386, 5.143, 6.387], [3.537, 10.826, 13.917], [14.488, 6.848, 6.292], [13.813, 3.488, 7.295], [7.31, 14.172, 13.368], [9.156, 11.22, 3.271], [0.119, 3.435, 11.11], [3.131, 6.654, 14.015], [8.652, 1.8, 11.072], [6.07, 3.964, 13.137], [9.523, 8.985, 11.037], [4.032, 14.072, 6.746], [11.006, 12.985, 13.537], [6.398, 13.213, 1.379], [2.16, 3.007, 7.445], [1.292, 11.03, 11.156], [11.857, 13.737, 3.675], [3.453, 6.602, 3.372], [10.073, 1.481, 6.134], [8.419, 2.405, 1.381], [12.363, 10.77, 6.079], [0.991, 1.626, 3.287], [6.711, 0.896, 4.822], [12.451, 9.093, 14.557], [14.388, 4.447, 1.12], [0.091, 12.265, 13.474], [3.509, 0.073, 12.36], [4.063, 8.709, 10.641], [11.99, 8.913, 3.828], [12.885, 2.106, 0.045]], "Se": [[8.48, 5.511, 1.368], [6.075, 2.593, 10.941], [13.927, 5.755, 8.614], [12.318, 6.132, 1.669], [2.535, 13.318, 14.464], [2.459, 2.846, 10.015], [5.427, 12.865, 12.129], [10.476, 3.844, 7.122], [3.202, 4.307, 4.575], [10.29, 12.375, 5.467], [12.522, 0.808, 5.871], [10.524, 7.678, 9.025], [3.333, 6.037, 7.778], [11.991, 7.019, 5.729], [8.464, 6.537, 11.861], [13.243, 2.101, 9.4], [8.776, 12.006, 12.741], [13.914, 0.307, 1.641], [0.329, 1.558, 12.874], [14.098, 3.741, 3.583], [4.436, 0.611, 3.504], [0.438, 9.21, 7.326], [5.064, 8.112, 13.062], [1.036, 9.941, 14.291], [1.916, 7.16, 10.981], [10.905, 2.584, 2.493], [0.229, 12.186, 9.125], [3.489, 4.449, 12.742], [11.772, 14.439, 11.499], [5.56, 1.617, 7.083], [5.643, 7.14, 4.718], [3.607, 9.847, 1.773], [4.187, 10.044, 7.707], [10.343, 11.27, 9.141], [6.952, 6.693, 8.084], [7.193, 9.78, 10.04], [2.196, 2.548, 1.21], [13.165, 7.315, 12.703], [7.261, 3.264, 3.911], [9.503, 0.252, 8.388], [12.264, 10.877, 12.588], [5.679, 1.869, 0.08], [4.903, 5.963, 1.297], [2.576, 11.571, 4.956], [1.569, 0.483, 6.854], [7.275, 10.833, 0.663], [11.555, 11.417, 1.998], [0.316, 8.77, 3.473], [13.953, 12.532, 4.84], [9.309, 8.894, 4.361], [6.212, 11.179, 4.309], [9.91, 8.584, 0.041], [9.39, 3.068, 13.213], [3.966, 13.596, 9.296], [8.659, 14.334, 2.164], [7.044, 12.37, 7.21]]}}, "run_times": ["melt and quench on a learned NEP in LAMMPS, and an anneal on PET-MAD-S 1.6, 6 runs (100 atoms): 1,279 to 1,336 s each on 4 vCPUs (Intel Xeon).", "r²SCAN+rVV10 relaxation in VASP, 6 runs (100 atoms): 529 to 1,456 s each on 16 vCPUs (AMD EPYC, Intel Xeon).", "r²SCAN response to a field in VASP, 4 runs (100 atoms): 1,819 to 2,669 s each on 16 vCPUs (AMD EPYC, Intel Xeon).", "r²SCAN+rVV10 force constants in VASP, 4 runs (100 atoms): 430 to 772 s each on 16 vCPUs (AMD EPYC, Intel Xeon).", "r²SCAN+rVV10 elastic constants in VASP, 6 runs (100 atoms): 702 to 1,080 s each on 16 vCPUs (AMD EPYC, Intel Xeon).", "HSE06 levels in VASP, 4 runs (100 atoms): 176 to 412 s each on 16 vCPUs (AMD EPYC, Intel Xeon).", "r²SCAN optical spectrum in VASP, 4 runs (100 atoms): 327 to 624 s each on 16 vCPUs (AMD EPYC, Intel Xeon)."]}